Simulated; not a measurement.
{"formula": "CaBi2HfO6", "space_group": "R3", "property": "band gap", "method": {"name": "HSE06, without phonons or spin–orbit coupling, but for the values that name the coupling", "program": "dft", "known_error": "In our tests on 56 compounds of Tl, Pb or Bi, HSE06 without spin–orbit coupling missed the measured gap by 0.5 eV on average, and was usually too wide."}, "notes": ["HSE06's band edges were sought on its k-mesh, at points where the ground state's bands lie at or near their edges, and where its own levels pointed to a narrower gap. So a place that symmetry doesn't fix is usually taken from those bands, and is only rough.", "The change that spin–orbit coupling makes to the gap is from HSE06 made self-consistent with it.", "In our tests on 16 gaps under 4 eV, HSE06 with the coupling was 0.2 eV narrower than measured on average, and it can be 1 eV narrower in an ionic crystal.", "Coordinates of k are in the reciprocal axes of the conventional cell."], "values": {"band_gap_eV": 4.28, "gap_type": "indirect", "valence_top_at": "near k = (0.33, 0, 1.48)", "conduction_bottom_at": "zone-boundary point k = (0, 0.5, 1)", "least_direct_gap_eV": 4.37, "least_direct_gap_at": "zone-boundary point k = (0, 0.5, 1)", "band_gap_with_spin_orbit_eV": 3.69, "least_direct_gap_with_spin_orbit_eV": 3.74}, "structure": {"cell": {"a": 5.913, "c": 14.847}, "sites": [["Ca", "3a", 0, 0, 0], ["Bi", "3a", 0, 0, 0.2172], ["Bi", "3a", 0, 0, 0.7148], ["Hf", "3a", 0, 0, 0.5053], ["O", "9b", 0.0123, 0.4195, 0.78], ["O", "9b", 0.0284, 0.7519, 0.6079]], "relaxed_in": "r²SCAN", "starting_structure": "a calculated one from the Alexandria database"}, "ground_state": {"method": "r²SCAN", "program": "dft", "energy_above_hull_meV_per_atom": 54, "band_gap_eV": 3.6, "band_gap_with_spin_orbit_eV": 3.01, "magnetic_order": "none"}, "run_times": {"this_property": ["HSE06 single point with band energies, 2 runs (10 atoms, bands at 3 k-points): 14 s (3×3×3 k-mesh) and 21 s (50 k-points) on 16 vCPUs (AMD EPYC).", "HSE06+SOC single point with band energies (10 atoms, 3×3×3 k-mesh, bands at 3 k-points): 1.7 min on 16 vCPUs (AMD EPYC).", "Together these used 36 vCPU-minutes."]}}